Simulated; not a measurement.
{"formula": "NiTa2O6", "space_group": "P4_2/mnm", "property": "the electronic and static permittivities, Born charges and optical vibrations at Γ", "method": {"name": "the dielectric response, starting from the crystal as relaxed in PBEsol", "program": "our DFT code", "run_in": "PBEsol", "as_run": ["Our DFT code calculated the response to a field and the vibrations at Γ by perturbation theory in PBEsol, for the relaxed crystal, in its magnetic order and averaged over that order's domains."], "by_quantity": ["birefringence: PBEsol, of the electrons alone, at long wavelengths; in size", "refractive index: PBEsol, of the electrons alone, at long wavelengths"], "in_general": "Perturbation theory gives the electronic permittivity and, except in most magnets, the Born charges. Where it can't take the ground state's functional, another stands in. Harmonic vibrations give the ions' part. Against measurements, r²SCAN's electronic permittivity was typically 5% off (HSE06's 2%), at worst 31% high or 66% low, and the top frequency 3%. Across 120 crystals, r²SCAN's static permittivity was typically 4% off below 20, and 21% above. Our DFT code gives the electrons' response and force constants. A repeat uses VASP. Our own scripts take slopes where runs give only forces or Berry phases, impose symmetry and sum rules, find the modes, and apply Gonze and Lee's formulas.", "caveats": ["In our tests r²SCAN's ε∞ was 7% above measurement in GaAs, but 29% in Cu₂O, whose band edge has d states."]}, "notes": ["Our DFT code calculated the response to a field and the vibrations at Γ by perturbation theory in PBEsol, for the relaxed crystal, in its magnetic order and averaged over that order's domains."], "caution": "Some of these results are doubtful; see the notes after them.", "values": {"electronic_permittivity": 7.08, "static_permittivity": 31.4, "refractive_index": 2.662, "birefringence": 0.03, "lowest_optical_vibration_at_Γ_in_cm⁻¹": 38, "highest_vibration_at_Γ_without_the_longitudinal_shift_in_cm⁻¹": 857, "highest_vibration_at_Γ_with_the_longitudinal_shift_in_cm⁻¹": 857}, "structure": {"cell": {"a": 4.727, "c": 8.998}, "sites": [["Ni", "2a", 0, 0, 0], ["Ta", "4e", 0, 0, 0.3307], ["O", "4f", 0.3075, 0.3075, 0], ["O", "8j", 0.2974, 0.2974, 0.3281]], "relaxed_in": "PBEsol", "starting_structure": "a measured one from the Crystallography Open Database"}, "notes_on_the_results": {"notes": ["Electronic permittivity ε∞, with the ions held: 7.03 in the plane of a and b and 7.19 along c, with a mean of 7.08. Well below the gap and above the vibrations, the mean gives a refractive index of 2.662, and the birefringence is 0.030, with the higher index for a field along c. In PBEsol, whose gaps are usually too narrow, the least direct gap is only 1.29 eV, so the index and the figures that follow from it may be too large. In our tests r²SCAN's ε∞ was 7% above measurement in GaAs, but 29% in Cu₂O, whose band edge has d states.", "Born charges in e, as means over directions: Ni +1.96 (principal values +1.61, +1.95 and +2.31), Ta +7.56 (principal values +6.16, +8.17 and +8.36), O1 −2.72 (principal values −4.02, −2.98 and −1.16), O2 −2.91 (principal values −5.23, −2.30 and −1.19).", "Static permittivity, with the ions free and the cell held: 28.6 in the plane of a and b and 36.9 along c, with a mean of 31.4. Of the 24.3 that the ions add to the mean, 7.61 comes from the vibration at 285 cm⁻¹ (kinetic energy 71% O and 24% Ni), 4.23 from that at 249 cm⁻¹ (61% O and 32% Ni) and 3.96 from that at 232 cm⁻¹ (44% Ni, 38% Ta and 18% O). The lowest vibration that adds 0.1 or more is at 190 cm⁻¹ (63% Ni, 23% Ta and 14% O), and adds 2.65. The polar vibrations' mean frequency, weighted by what each adds and taken over inverse squares, is 258 cm⁻¹.", "Optical vibrations at Γ, without the longitudinal shift, run from 38 to 857 cm⁻¹, and number 51. The lowest one's kinetic energy is 99% Ta, and the highest one's 99% O. With the field that a long polar wave brings, the polar vibrations reach 843 cm⁻¹ at most, so the highest frequency is still the 857 of one that isn't polar."], "on_the_method": {"caveats": ["In PBEsol, whose gaps are usually too narrow, the least direct gap is only 1.29 eV, so the index and the figures that follow from it may be too large."]}}, "run_times": {"this_calculation": ["Our DFT code, PBEsol DFPT Γ-point phonons, permittivity and Born charges with their ground state (36 atoms, 60 k-points, 240-point k-mesh for the field's response in a reduced basis, spin-polarised): 1.7 h on 16 vCPUs (AMD EPYC)."]}}